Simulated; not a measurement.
{"formula": "Y4IrGe8", "space_group": "Pmm2", "property": "optical response and colour of a metal", "method": {"name": "r²SCAN", "program": "dft", "known_error": "In our tests on 21 metals, its reflectance near 633 nm missed the measured one by 4 percentage points in the median, but by 19 to 28 in copper, TiN and AuAl₂, and in an earlier test by 38 in VN."}, "notes": ["The spectrum is that of independent particles, without local fields or spin–orbit coupling. The free electrons' damping isn't calculated, but taken as 0.1 eV. The transitions between bands are smeared by 0.1 eV, and their lifetimes, which would smooth peaks and dips, are left out.", "A reflectance is a flat surface's at normal incidence, and the colour is that of its mirror reflection in daylight. They and ε are means over polarisations. The film is free-standing and has that mean ε, and the sunlight is AM1.5G. The sphere is far smaller than the wavelength, and a value for a range is a mean over photon energy. The dip is the lowest clear local minimum from 390 to 750 nm, and its place is only rough.", "The lowest plasmon is taken as the first energy at which ε₁ rises through zero with an ε₂ under 2, or under 5 if that zero is sharp. The strongest peak of energy loss can lie far higher. Over 8 eV ε₁ often grazes zero, so the plasmon can be many eV wide, and another zero could have counted. Its energy hasn't been tested against measurement."], "values": {"unscreened_plasma_energy_of_free_electrons_eV": 3.73, "least_unscreened_plasma_energy_over_polarisations_eV": 1.6, "polarisation_of_plasmon_and_onset": "along a", "lowest_plasmon_eV": 15.81, "interband_onset_eV": null, "reflectance_percent": {"450 nm": 46, "550 nm": 46, "633 nm": 48, "650 nm": 49}, "permittivity_at_633_nm": {"ε1": 0.45, "ε2": 14}, "dip_in_reflectance": {"wavelength_nm": 510, "reflectance_percent": 45}, "interband_ε2": {"0.5 eV": 81, "0.75 eV": 53, "1 eV": 34, "1.25 eV": 23, "1.5 eV": 17, "2 eV": 14, "3 eV": 15, "5 eV": 9.5}, "colour_CIELAB": {"L*": 73, "a*": 2, "b*": 0, "C*": 2}, "sunlight_absorbed_by_an_opaque_piece_percent": 43, "daylight_through_a_10_nm_film_percent": 31, "width_of_hyperbolic_range_eV": 0.0, "absorption_of_a_small_sphere_in_water_um2_per_um3": {"400 to 700 nm": 16, "700 to 1350 nm": 6.8}, "mean_interband_ε2_from_800_to_2500_nm": 38}, "structure": {"cell": {"a": 3.997, "b": 4.118, "c": 16.462}, "sites": [["Y", "1a", 0, 0, 0], ["Y", "1b", 0, 0.5, 0.4916], ["Y", "1c", 0.5, 0, 0.2094], ["Y", "1d", 0.5, 0.5, 0.7045], ["Ir", "1a", 0, 0, 0.7854], ["Ge", "1a", 0, 0, 0.3528], ["Ge", "1a", 0, 0, 0.6391], ["Ge", "1b", 0, 0.5, 0.1554], ["Ge", "1b", 0, 0.5, 0.8678], ["Ge", "1c", 0.5, 0, 0.5441], ["Ge", "1c", 0.5, 0, 0.869], ["Ge", "1d", 0.5, 0.5, 0.058], ["Ge", "1d", 0.5, 0.5, 0.3481]], "relaxed_in": "r²SCAN", "starting_structure": "a calculated one from the Alexandria database"}, "ground_state": {"method": "r²SCAN", "program": "dft", "energy_above_hull_meV_per_atom": 76, "magnetic_order": "none"}, "notes_on_the_results": {"notes": ["The free electrons' plasma energy is 3.73 eV (4.8 along a, 4.1 along b and 1.6 along c). The plasmon is given for light polarised along a, where the crystal conducts best. That polarisation's ε₁ first rises through zero at 2.13 eV, but with an ε₂ of 13 that is too damped to count as a plasmon. The lowest zero that is sharp, or has little loss, is the plasmon at 15.81 eV.", "For light polarised along a, the ε₂ of the transitions between bands is already over 1 at 0.3 eV, the lowest energy that is looked at, so no onset is given. A clear window, in which it stays under 1 just above the plasmon, is looked for only where the plasmon lies under 5 eV.", "At 633 nm, by axis, ε is −2.6 + 14i along a, 2.0 + 14i along b and 2.0 + 15i along c. Depending on the polarisation, it reflects 52% along a, 46% along b and 47% along c, a contrast of 6 points.", "The absorption of a small sphere of it in water has no strong, clear peak between 0.5 and 5 eV, but rises to 55 μm² per μm³ by 5 eV. The sphere's plasmon needs ε₁ near −3.5 and a small ε₂.", "From 3.52 eV to 4.18 eV, ε₁ is negative for one polarisation and positive for another, and that is the widest of several such stretches. But to count as hyperbolic it has to be larger in size than ε₂ in both, and no such range is 0.05 eV wide. Within that stretch it comes nearest at 3.96 eV, where ε is −4.1 + 13i along a, 1.4 + 11i along b and −1.5 + 12i along c."]}, "run_times": {"this_property": ["r²SCAN single point with independent-particle optics (13 atoms, 224 k-points, 112-point k-mesh for the optics, 192 bands, k·p interpolation between the k-points): 4.1 min on 4 vCPUs (Intel Xeon)."]}}